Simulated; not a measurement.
{"material": "amorphous SiO₂/largely crystalline HfO₂ with an oxide layer of 75% Lu and 25% Ge", "family": "dipole layers between amorphous silica and largely crystalline hafnia", "design": {"dopant": "Ge", "codopant": "Lu", "share": 75}, "added_cations_1e14_per_cm2": {"Ge": 1.81, "Lu": 5.44}, "method": "Learned potentials made this structure. NEP89 quenched the two films, and PET-MAD relaxed them, and then, with every mass set to 25 u, melted the middle of the stack at 5000 K, held it at 3200 K for 4.5 ps, cooled it to 1400 K in 9 ps and then to 100 K, and relaxed it. r²SCAN at 500 eV (PAW, Γ point, dipole correction) then relaxed it for up to 12 steps, towards 0.12 eV/Å. Atoms tagged 0 stayed where the potentials put them, and those tagged 2 moved as one body. The undoped stacks' and crystalline oxides' values were calculated beforehand in the DFT code, with the same PAW files. A threshold shift is the vacuum step of a blank, which is the same stack with a layer of HfO₂, less this stack's.", "check_against_measurements": "This method missed its check: for six elements, differences between mean shifts were 0.32 V off, where 0.25 was allowed and predicting no change gives 0.44. That supports a large change's direction, and not its size. The other quantities are unchecked. No measured shift was compared for Ge. No measured shift was compared for Lu.", "limits": "There is no silicon channel, gate metal or fixed charge, and the layer was put at the interface by hand. The potentials have no explicit long-range electrostatics. PET-MAD's energies favour large dipoles more than r²SCAN's do, so it probably exaggerates differences between layers. The slab's free faces can set its gap. The melt's height is fixed by an assumed volume for each oxide, which the added thickness mostly repeats.", "note": "This is one small glass. Its step scatters from glass to glass by 0.6 to 1.2 V, depending on the layer, so only the mean of many is a prediction. A state's shares are as the DFT code divides it among the atoms, and another division would give other shares.", "zero_of_the_shifts": "The blank only adds HfO₂ to HfO₂, which should shift nothing, yet its vacuum step lies 0.26 ± 0.05 V from that of the stack with no layer, for an unknown cause. So the zero of these shifts is unsure by about that much, and those from the blank were mostly more negative than the measured ones. This layer's mean shift is negative from the blank and positive from the stack with no layer, so the calculation doesn't show which way it moves a threshold.", "threshold_shift_of_all_cells_V": {"mean": -0.256, "standard_error": 0.082, "cells": 127, "mean_from_the_stack_with_no_layer": 0.015}, "r2SCAN": {"vacuum_step_hafnia_less_silica_eV": -1.151, "slab_gap_eV": 3.879, "highest_filled_state_shares": {"O": 0.92, "Si": 0.0, "Hf": 0.02, "Lu": 0.06, "Ge": 0.01}, "lowest_empty_state_shares": {"O": 0.39, "Si": 0.0, "Hf": 0.61, "Lu": 0.0, "Ge": 0.0}, "threshold_shift_V": -0.342, "largest_force_left_eV_per_angstrom": 0.105, "dopants": {"Ge": {"effective_coordination_number": 3.92, "oxygen_bond_angstrom": 1.767, "share_of_its_oxygens_on_Si": 0.0, "share_of_its_oxygens_on_Hf": 0.5}, "Lu": {"effective_coordination_number": 5.18, "oxygen_bond_angstrom": 2.204, "share_of_its_oxygens_on_Si": 0.09, "share_of_its_oxygens_on_Hf": 0.68}}, "Si_O_Si_bridges": 47, "oxygens_on_one_Si": 2, "O_O_bonds": 0}, "HSE06_on_that_structure": {"vacuum_step_hafnia_less_silica_eV": -1.254, "slab_gap_eV": 4.974}, "structure_from_the_learned_potentials": {"cell_angstrom": [10.5, 10.5, 29.0], "elements": "O Si Si O O Si Si O O Si O O Si O O O O O Si O O O O O O O O O Si O O Si O O O Si Si O O O Si O O O Si O O Si O O Si Si Si O Si O O O O Si O O Si Si Si O Si Si O O O O Hf Hf O Hf Hf O O O Hf Hf O O O O O O O O O O Hf O O O Hf Hf Hf O O O O O O Hf O Hf O O O O O O O O O Hf Hf Hf O O O Hf O O O Hf O O Hf Hf Hf O O Hf O O Hf O O Hf O Hf O Lu O Lu Lu O O O Lu O O O O O O Ge Lu O Ge Lu O", "tags": "100010111110100100110000101010101110111100001000010111000110101000100110121112112212122212122221121221112221121211222221211111121211212222111122111111111111111111111", "positions_angstrom": [[10.097, 0.088, 9.774], [2.773, 7.508, 5.982], [5.548, 6.995, 6.786], [3.584, 1.217, 7.727], [2.508, 1.69, 10.04], [3.217, 6.475, 8.492], [10.426, 5.088, 10.499], [3.365, 7.806, 14.393], [4.228, 10.231, 9.91], [4.398, 9.984, 11.519], [8.306, 2.522, 9.094], [2.497, 7.604, 7.581], [2.178, 1.573, 11.622], [8.548, 8.969, 5.824], [0.393, 4.509, 6.56], [10.197, 9.072, 11.976], [6.854, 7.806, 7.298], [10.115, 5.268, 8.923], [3.868, 1.201, 9.294], [4.282, 8.434, 11.968], [9.142, 8.653, 8.394], [6.147, 5.694, 6.024], [2.276, 0.732, 5.594], [8.913, 0.657, 7.361], [1.454, 4.626, 10.834], [10.33, 0.14, 5.216], [0.611, 1.146, 11.836], [8.212, 4.478, 7.267], [10.007, 0.066, 11.393], [4.796, 1.503, 5.444], [9.284, 4.057, 11.031], [2.027, 4.667, 6.514], [2.896, 6.64, 10.051], [8.564, 0.369, 12.04], [5.099, 2.191, 9.688], [0.05, 9.358, 8.814], [5.366, 3.784, 9.473], [7.889, 2.164, 14.503], [5.87, 0.046, 11.946], [1.731, 7.836, 12.464], [6.69, 4.342, 6.725], [7.545, 0.778, 5.1], [4.416, 7.71, 5.829], [2.776, 3.269, 6.104], [7.171, 0.739, 11.29], [5.593, 3.934, 7.867], [2.401, 5.958, 5.546], [9.656, 5.201, 7.376], [9.346, 6.672, 6.765], [0.792, 3.025, 15.122], [8.824, 0.057, 5.829], [2.95, 5.272, 10.972], [0.573, 7.896, 11.316], [0.918, 8.391, 9.8], [1.202, 10.078, 5.921], [2.55, 5.073, 8.002], [4.798, 6.534, 8.146], [10.253, 6.514, 11.252], [4.107, 4.43, 10.237], [6.364, 1.635, 5.857], [6.735, 4.395, 10.113], [6.475, 1.238, 7.44], [7.943, 3.361, 10.449], [3.366, 1.736, 6.211], [7.773, 1.135, 8.423], [0.888, 9.844, 7.512], [3.292, 7.454, 12.832], [8.456, 7.984, 7.089], [6.737, 3.186, 5.612], [9.808, 7.272, 19.861], [7.305, 0.263, 9.721], [1.851, 8.677, 5.328], [4.877, 3.202, 19.857], [4.59, 2.132, 23.474], [6.347, 9.948, 16.358], [8.074, 3.481, 19.773], [9.84, 5.879, 18.27], [2.839, 0.984, 23.898], [7.212, 2.347, 11.472], [2.707, 9.433, 16.382], [2.837, 10.05, 22.371], [6.342, 10.048, 22.369], [6.377, 4.516, 20.346], [4.589, 3.385, 21.892], [2.795, 4.221, 20.032], [6.342, 8.676, 23.839], [9.84, 8.674, 23.85], [8.1, 8.637, 21.887], [6.099, 4.344, 15.868], [2.837, 6.236, 23.899], [8.102, 9.884, 18.267], [4.59, 0.661, 22.083], [9.837, 4.795, 22.375], [8.089, 5.913, 22.079], [6.34, 0.983, 23.897], [2.824, 9.706, 20.133], [4.684, 8.362, 19.76], [4.589, 7.383, 23.471], [3.037, 5.776, 18.445], [1.081, 8.637, 21.887], [8.092, 3.387, 21.89], [9.811, 9.76, 20.302], [4.399, 7.048, 17.713], [6.64, 2.06, 19.597], [1.088, 0.664, 22.082], [2.836, 4.796, 22.377], [4.588, 5.91, 22.084], [2.743, 0.204, 18.011], [4.792, 2.302, 14.767], [6.341, 3.425, 23.845], [9.587, 2.107, 19.83], [8.091, 0.664, 22.079], [6.557, 7.395, 15.859], [8.417, 7.32, 17.755], [1.088, 3.386, 21.895], [2.835, 8.676, 23.839], [6.339, 6.235, 23.898], [8.091, 2.131, 23.473], [6.339, 4.797, 22.374], [8.088, 8.401, 19.749], [4.59, 8.635, 21.887], [1.397, 1.455, 19.022], [3.038, 7.13, 20.019], [6.197, 0.487, 18.226], [2.745, 1.632, 16.603], [0.923, 9.551, 18.227], [9.879, 4.636, 20.218], [8.091, 7.383, 23.47], [4.766, 4.502, 18.335], [9.835, 3.423, 23.849], [10.032, 0.516, 18.651], [7.955, 8.756, 16.372], [1.086, 7.384, 23.472], [4.274, 1.669, 18.697], [9.836, 6.231, 23.9], [9.84, 10.045, 22.373], [9.839, 0.98, 23.9], [1.087, 5.912, 22.083], [1.176, 8.268, 19.781], [6.395, 7.296, 19.519], [4.605, 9.658, 18.165], [0.903, 3.196, 19.797], [2.839, 3.426, 23.85], [1.088, 2.13, 23.477], [6.269, 2.028, 16.954], [2.641, 1.815, 14.449], [2.673, 4.706, 16.599], [4.264, 3.08, 16.77], [1.227, 8.909, 14.981], [1.256, 6.734, 18.32], [1.16, 0.324, 14.378], [3.42, 5.874, 12.41], [6.455, 5.851, 17.387], [3.176, 0.333, 12.222], [0.572, 4.05, 18.021], [6.296, 9.806, 20.205], [10.384, 5.709, 16.216], [9.559, 9.317, 15.35], [2.515, 2.788, 12.565], [0.95, 4.329, 16.254], [4.644, 8.496, 16.113], [8.151, 4.664, 18.169], [6.481, 2.706, 15.277], [9.768, 1.281, 14.99], [9.537, 1.318, 16.98]]}, "structure_after_r2SCAN": {"cell_angstrom": [10.5, 10.5, 29.0], "elements": "O Si Si O O Si Si O O Si O O Si O O O O O Si O O O O O O O O O Si O O Si O O O Si Si O O O Si O O O Si O O Si O O Si Si Si O Si O O O O Si O O Si Si Si O Si Si O O O O Hf Hf O Hf Hf O O O Hf Hf O O O O O O O O O O Hf O O O Hf Hf Hf O O O O O O Hf O Hf O O O O O O O O O Hf Hf Hf O O O Hf O O O Hf O O Hf Hf Hf O O Hf O O Hf O O Hf O Hf O Lu O Lu Lu O O O Lu O O O O O O Ge Lu O Ge Lu O", "tags": "100010111110100100110000101010101110111100001000010111000110101000100110121112112212122212122221121221112221121211222221211111121211212222111122111111111111111111111", "positions_angstrom": [[10.151, 0.082, 9.802], [2.773, 7.508, 5.982], [5.548, 6.995, 6.786], [3.584, 1.217, 7.727], [2.541, 1.607, 10.085], [3.217, 6.475, 8.492], [10.45, 5.058, 10.494], [3.628, 7.666, 14.32], [4.29, 10.173, 9.845], [4.483, 9.884, 11.444], [8.309, 2.516, 9.092], [2.497, 7.604, 7.581], [2.26, 1.466, 11.68], [8.548, 8.969, 5.824], [0.393, 4.509, 6.56], [10.297, 9.018, 11.991], [6.854, 7.806, 7.298], [10.115, 5.268, 8.923], [3.89, 1.16, 9.292], [4.405, 8.32, 11.849], [9.142, 8.653, 8.394], [6.147, 5.694, 6.024], [2.276, 0.732, 5.594], [8.913, 0.657, 7.361], [1.467, 4.541, 10.817], [10.33, 0.14, 5.216], [0.687, 1.059, 11.931], [8.212, 4.478, 7.267], [10.076, 0.01, 11.424], [4.796, 1.503, 5.444], [9.293, 4.048, 11.032], [2.027, 4.667, 6.514], [2.879, 6.592, 10.051], [8.609, 0.266, 12.017], [5.126, 2.146, 9.682], [0.05, 9.358, 8.814], [5.38, 3.739, 9.467], [8.288, 1.943, 14.541], [5.932, -0.036, 11.912], [1.877, 7.787, 12.417], [6.69, 4.342, 6.725], [7.545, 0.778, 5.1], [4.416, 7.71, 5.829], [2.776, 3.269, 6.104], [7.233, 0.677, 11.28], [5.593, 3.934, 7.867], [2.401, 5.958, 5.546], [9.656, 5.201, 7.376], [9.346, 6.672, 6.765], [1.183, 2.755, 15.217], [8.824, 0.057, 5.829], [2.956, 5.201, 10.942], [0.676, 7.864, 11.308], [0.939, 8.375, 9.776], [1.202, 10.078, 5.921], [2.55, 5.073, 8.002], [4.798, 6.534, 8.146], [10.347, 6.482, 11.26], [4.097, 4.376, 10.179], [6.364, 1.635, 5.857], [6.733, 4.344, 10.138], [6.475, 1.238, 7.44], [7.958, 3.331, 10.466], [3.366, 1.736, 6.211], [7.773, 1.135, 8.423], [0.888, 9.844, 7.512], [3.436, 7.36, 12.758], [8.456, 7.984, 7.089], [6.737, 3.186, 5.612], [10.216, 6.932, 19.971], [7.338, 0.234, 9.701], [1.851, 8.677, 5.328], [5.307, 2.864, 19.937], [5.022, 1.756, 23.561], [6.754, 9.63, 16.402], [8.506, 3.135, 19.859], [10.245, 5.556, 18.387], [3.271, 0.607, 23.985], [7.272, 2.283, 11.486], [3.128, 9.141, 16.445], [3.269, 9.673, 22.458], [6.774, 9.671, 22.456], [6.808, 4.152, 20.438], [5.022, 3.008, 21.979], [3.227, 3.874, 20.127], [6.774, 8.299, 23.926], [10.272, 8.298, 23.937], [8.533, 8.26, 21.974], [6.491, 4.065, 15.943], [3.27, 5.86, 23.986], [8.516, 9.577, 18.333], [5.022, 0.284, 22.17], [10.269, 4.418, 22.462], [8.521, 5.536, 22.166], [6.773, 0.606, 23.984], [3.255, 9.366, 20.216], [5.107, 8.055, 19.834], [5.021, 7.006, 23.558], [3.47, 5.455, 18.56], [1.514, 8.26, 21.974], [8.524, 3.01, 21.977], [10.244, 9.409, 20.375], [4.792, 6.723, 17.754], [7.078, 1.734, 19.609], [1.521, 0.287, 22.169], [3.268, 4.419, 22.464], [5.02, 5.533, 22.171], [3.171, -0.092, 18.067], [5.172, 2.075, 14.781], [6.773, 3.048, 23.932], [10.02, 1.76, 19.918], [8.524, 0.287, 22.166], [6.973, 7.077, 15.944], [8.858, 7.027, 17.844], [1.521, 3.009, 21.982], [3.268, 8.299, 23.926], [6.772, 5.858, 23.985], [8.524, 1.754, 23.56], [6.772, 4.42, 22.461], [8.505, 8.079, 19.819], [5.023, 8.258, 21.974], [1.824, 1.125, 19.09], [3.489, 6.795, 20.114], [6.611, 0.179, 18.251], [3.172, 1.324, 16.639], [1.349, 9.218, 18.293], [10.309, 4.286, 20.31], [8.523, 7.006, 23.557], [5.193, 4.182, 18.431], [10.267, 3.046, 23.936], [10.452, 0.183, 18.728], [8.36, 8.445, 16.443], [1.518, 7.007, 23.559], [4.7, 1.346, 18.754], [10.268, 5.854, 23.986], [10.272, 9.668, 22.46], [10.272, 0.603, 23.987], [1.519, 5.535, 22.17], [1.59, 7.942, 19.864], [6.81, 6.97, 19.56], [5.022, 9.333, 18.22], [1.328, 2.85, 19.884], [3.272, 3.049, 23.937], [1.521, 1.753, 23.564], [6.662, 1.699, 16.961], [3.007, 1.586, 14.477], [3.074, 4.406, 16.698], [4.67, 2.787, 16.846], [1.608, 8.679, 15.072], [1.675, 6.392, 18.455], [1.54, 0.083, 14.444], [3.49, 5.772, 12.366], [6.868, 5.549, 17.482], [3.272, 0.2, 12.19], [0.983, 3.717, 18.118], [6.721, 9.458, 20.288], [10.782, 5.409, 16.335], [9.938, 9.046, 15.42], [2.666, 2.648, 12.633], [1.353, 4.036, 16.368], [5.048, 8.18, 16.154], [8.562, 4.353, 18.279], [6.864, 2.45, 15.31], [10.155, 1.045, 15.072], [9.976, 1.028, 17.07]]}, "run_times": ["melt and quench of 2 cells with the learned potential PET-MAD, 64 runs (165 atoms): 2,014 to 6,081 s each on 4 vCPUs (AMD EPYC, Intel Xeon).", "r²SCAN relaxation, 128 runs (165 atoms): 111 to 1,196 s each on 16 vCPUs (AMD EPYC, Intel Xeon).", "HSE06 single point, 4 runs (165 atoms): 721 to 975 s each on 16 vCPUs (AMD EPYC, Intel Xeon)."]}